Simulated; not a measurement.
{"formula": "CsPbCl3", "space_group": "Pm-3m", "property": "infrared spectrum", "method": {"name": "r²SCAN+rVV10, from the harmonic vibrations at Γ and the Born charges, with the response to a field in r²SCAN", "program": "dft", "known_error": "In our tests of r²SCAN on 200 measured infrared and Raman lines of 41 crystals, half of the frequencies were within 1.6% and nine in ten within 7%, soft ones worst, but no intensity was compared with a measurement."}, "notes": ["By symmetry, the optical modes are 3T1u, seen in infrared spectra alone; and T2u, seen in neither.", "Only a few kinds of bond are examined in naming a mode's motion, so it may also stretch others.", "The lines are at their harmonic, transverse frequencies. Stability away from Γ wasn't calculated. Intensities are areas, averaged over directions and for a mole of the formula as it's written. A relative one has the largest as 100, and is null where symmetry forbids the line. Only the main shares of the kinetic energy are given.", "The remaining notes are on the crystal's structure and ground state.", "A real form can lie above another if it is made at high pressure or temperature. DFT can also misrank two forms, as r²SCAN puts rutile above anatase, and hcp Co above bcc.", "Without spin–orbit coupling, the gap in r²SCAN+rVV10 of a halide of Tl or Pb is typically about 10% too narrow.", "With spin–orbit coupling a gap in r²SCAN+rVV10 is usually too narrow, so it needn't be nearer the real one than the gap without."], "caution": "Some of these results are doubtful; see the notes after them.", "structure": {"cell": {"a": 5.627}, "sites": [["Cs", "1a", 0, 0, 0], ["Pb", "1b", 0.5, 0.5, 0.5], ["Cl", "3c", 0, 0.5, 0.5]], "relaxed_in": "r²SCAN+rVV10", "starting_structure": "a calculated one from the Materials Project"}, "values": {"infrared_active_lines": 3, "strongest_line_cm-1": 142, "its_intensity_km_per_mol": 1361, "total_intensity_km_per_mol": 1501, "highest_polar_longitudinal_frequency_cm-1": 241, "lines": [{"frequency_cm-1": 20, "symmetry": "T1u", "relative_intensity": 6, "raman_active": false, "kinetic_energy": "Cs 63%, Cl 29%"}, {"frequency_cm-1": 34, "symmetry": "T2u", "relative_intensity": null, "raman_active": false, "kinetic_energy": "Cl 100%"}, {"frequency_cm-1": 53, "symmetry": "T1u", "relative_intensity": 4, "raman_active": false, "kinetic_energy": "Cl 60%, Pb 33%"}, {"frequency_cm-1": 142, "symmetry": "T1u", "relative_intensity": 100, "raman_active": false, "kinetic_energy": "Cl 87%", "motion": "stretches Pb–Cl"}]}, "ground_state": {"method": "r²SCAN+rVV10", "program": "dft", "energy_above_hull_meV_per_atom": 27, "magnetic_order": "none"}, "notes_on_the_results": {"notes": ["The Born charges, as means over directions and each element's atoms, are 1.29 for Cs, 3.90 for Pb and −1.73 for Cl. A line's dipole needn't follow from the mean Born charges, since their principal values run from −3.76 to −0.72 for Cl. A flat surface's strongest phonon polariton, at which the permittivity is −1, lies at 223 cm⁻¹.", "The polar mode at 20 cm⁻¹ is so soft that a small error in the forces would move it far.", "The lowest vibration at Γ, at 20 cm⁻¹, is too near zero to tell whether the crystal would distort.", "Spin–orbit coupling more than halves the gap in r²SCAN+rVV10, so these values, which leave it out, may be far off.", "The remaining notes are on the crystal's structure and ground state.", "Another structure of this formula, one built by analogy with a form of CsPbBr₃, in space group Pnma, lies 17 meV per atom below the crystal."]}, "run_times": {"this_property": ["r²SCAN+rVV10 finite-difference Γ-point phonons with their ground state (5 atoms, 5×5×5 k-mesh): 11 s on 16 vCPUs (Intel Xeon).", "r²SCAN DFPT permittivity and Born charges with their ground state (5 atoms, 5×5×5 k-mesh, 7×7×7 k-mesh for the density and further k-points of its own for the field's response): 33 s on 4 vCPUs (Intel Xeon).", "Together these used 5.1 vCPU-minutes."]}}